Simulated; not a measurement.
{"formula": "CsRbIrF6", "space_group": "P312", "property": "orbital make-up of the electronic states", "method": {"name": "r²SCAN, with Löwdin's projections of the states", "program": "our DFT code", "known_error": "In our tests on 61 crystals, our DFT code and VASP agreed within 0.05 eV on a centre and 1 point on a share nine times in ten, but another choice of orbitals often changes a share by 10 to 60% of itself, and typically moves a centre by 0.1 eV, or by 0.3 for an early metal's d and 0.7 for a metal's p."}, "notes": ["Our DFT code projects the states on free atoms' orbitals, made orthogonal by Löwdin's method, and our own script averages over energy, so counts and shares are approximate.", "A shell's centre is the mean energy of the middle 80% of its filled states, over all its element's atoms, and its marks are the means around their 10% and 90% points. Its count includes its share of the bonds, so a formally empty shell has one too.", "What a shell has below the lowest energy that is counted, as in the 2s bands of N, O and F, is left out, so its count can be short.", "Energies are from the valence-band top, and states are counted down to −12 eV, or −17 for Cs 5p and Rb 4p. A shell may have gaps between its marks, so its centre is a mean and needn't be a level. Weight in a distant band can pull a mark far out, and the centre too.", "The shares of the highest filled and the lowest empty state are means over any states that are degenerate with them. Those within 0.3 eV can differ, since a flatter band nearby can outweigh that state.", "The rest of the states lies in shells that aren't named, such as most elements' outer s, or in no orbital, as between the atoms. Most metals' empty p shells aren't projected on, so their neighbours' counts and shares take in part of that weight.", "The empty d shell of Cs isn't projected on, so the other atoms' shares take in part of that weight.", "These states are calculated without spin–orbit coupling, which would split Cs 5p, Ir 5d and Rb 4p.", "The remaining notes are on the crystal's structure and ground state.", "With spin–orbit coupling a gap in r²SCAN is usually too narrow, so it needn't be nearer the real one than the gap without.", "The magnetic orders were compared without spin–orbit coupling, which is strong on Ir, and can change which is lowest.", "r²SCAN can choose the wrong magnetic order, or give one to a crystal that really has none."], "caution": "The crystal's structure or ground state is in some doubt; see the notes after the results.", "structure": {"cell": {"a": 6.514, "c": 5.667}, "sites": [["Cs", "1a", 0, 0, 0], ["Rb", "1d", "1/3", "2/3", 0.5], ["Ir", "1f", "2/3", "1/3", 0.5], ["F", "6l", 0.4206, 0.089, 0.6974]], "relaxed_in": "r²SCAN", "starting_structure": "a calculated one from the Alexandria database"}, "values": {"filled_shells": {"Cs 5p": {"electrons_per_atom": 6.0, "centre_eV": -7.25, "lower_mark_eV": -7.5, "upper_mark_eV": -6.1}, "Rb 4p": {"electrons_per_atom": 6.0, "centre_eV": -9.66, "lower_mark_eV": -9.7, "upper_mark_eV": -9.2}, "Ir 5d": {"electrons_per_atom": 6.4, "centre_eV": -3.22, "lower_mark_eV": -6.8, "upper_mark_eV": 0.0}, "F 2p": {"electrons_per_atom": 5.6, "centre_eV": -4.4, "lower_mark_eV": -6.5, "upper_mark_eV": -2.9}}, "shares_within_0.3_eV_of_the_valence_band_top_percent": {"Ir 5d": 66, "F 2p": 32, "the rest": 2}, "shares_within_0.3_eV_of_the_conduction_band_bottom_percent": {"Ir 5d": 72, "F 2p": 27, "the rest": 1}, "shares_of_the_highest_filled_state_percent": {"Ir 5d": 66, "F 2p": 33, "the rest": 1}, "shares_of_the_lowest_empty_state_percent": {"Ir 5d": 72, "F 2p": 25, "the rest": 2}, "other_spins_edge_below_the_valence_band_top_eV": 0.29, "other_spins_edge_above_the_conduction_band_bottom_eV": 2.73, "top_and_bottom_have_opposite_spins": false}, "ground_state": {"method": "r²SCAN", "program": "our DFT code", "energy_above_hull_meV_per_atom": 70, "magnetic_order": "ferromagnetic", "kind_of_order_is_decided_in_this_method": false}, "notes_on_the_results": {"notes": ["The highest energy at which Cs 5p holds most of the states is −7.23 eV, and the next band begins 0.30 eV above that. The highest energy at which Rb 4p holds most of the states is −9.58 eV, and the next band begins 2.00 eV above that.", "The remaining notes are on the crystal's structure and ground state.", "The magnetic order is undecided, since the lowest states are too close to rank with confidence.", "The gap depends on the order: in r²SCAN and on the same k-points, another state, with opposed spins and no net moment, has a gap that is 0.07 eV wider.", "Without a U, the gap in r²SCAN of a compound with moments on an open d shell can be several times too narrow.", "Spin–orbit coupling takes the ground state's largest spin moment from 0.52 to 0.31 μB."]}, "run_times": {"this_property": ["Our DFT code, r²SCAN single point with density of states (9 atoms, 5×5×5 k-mesh, 10×10×10 k-mesh for the density of states, spin-polarised): 56 s on 16 vCPUs (Intel Xeon)."]}}